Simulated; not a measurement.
{"formula": "C4H6O6Zn", "space_group": "P2_1/c", "property": "orbital make-up of the electronic states", "method": {"name": "r²SCAN+rVV10, with Löwdin's projections of the states", "program": "our DFT code", "known_error": "In our tests on 61 crystals, our DFT code and VASP agreed within 0.05 eV on a centre and 1 point on a share nine times in ten, but another choice of orbitals often changes a share by 10 to 60% of itself, and typically moves a centre by 0.1 eV, or by 0.3 for an early metal's d and 0.7 for a metal's p."}, "notes": ["Our DFT code projects the states on free atoms' orbitals, made orthogonal by Löwdin's method, and our own script averages over energy, so counts and shares are approximate.", "A shell's centre is the mean energy of the middle 80% of its filled states, over all its element's atoms, and its marks are the means around their 10% and 90% points. Its count includes its share of the bonds, so a formally empty shell has one too.", "What a shell has below the lowest energy that is counted, as in the 2s bands of N, O and F, is left out, so its count can be short.", "In our tests against measurement (in arXiv:1505.05245 and arXiv:2007.11150), r²SCAN put the d states of Zn and Cd 1.6 to 3.2 eV too high.", "Energies are from the valence-band top, and states are counted down to −12 eV, or −17 for Zn 3d. A shell may have gaps between its marks, so its centre is a mean and needn't be a level. Weight in a distant band can pull a mark far out, and the centre too.", "The shares of the highest filled and the lowest empty state are means over any states that are degenerate with them. Those within 0.3 eV can differ, since a flatter band nearby can outweigh that state.", "The rest of the states lies in shells that aren't named, such as most elements' outer s, or in no orbital, as between the atoms. Most metals' empty p shells aren't projected on, so their neighbours' counts and shares take in part of that weight.", "The remaining notes are on the crystal's structure and ground state.", "The gap in r²SCAN+rVV10 is typically 20 to 30% too narrow, by our tests."], "structure": {"cell": {"a": 3.319, "b": 10.155, "c": 8.812, "beta": 95.94}, "sites": [["Zn", "2a", 0, 0, 0], ["H", "4e", 0.1684, 0.1308, 0.5645], ["H", "4e", 0.4478, 0.2084, 0.9231], ["H", "4e", 0.5248, 0.6773, 0.3923], ["C", "4e", 0.0854, 0.0558, 0.4794], ["C", "4e", 0.1627, 0.0804, 0.3191], ["O", "4e", 0.0524, 0.5084, 0.7234], ["O", "4e", 0.335, 0.1869, 0.288], ["O", "4e", 0.502, 0.1396, 0.0051]], "relaxed_in": "r²SCAN+rVV10", "starting_structure": "a measured one from the Crystallography Open Database"}, "values": {"filled_shells": {"Zn 3d": {"electrons_per_atom": 10.0, "centre_eV": -3.87, "lower_mark_eV": -5.2, "upper_mark_eV": -1.9}, "H 1s": {"electrons_per_atom": 0.5, "centre_eV": -6.4, "lower_mark_eV": -8.7, "upper_mark_eV": -3.0}, "C 2p": {"electrons_per_atom": 2.4, "centre_eV": -4.8, "lower_mark_eV": -9.3, "upper_mark_eV": -0.8}, "O 2p": {"electrons_per_atom": 4.9, "centre_eV": -3.43, "lower_mark_eV": -7.6, "upper_mark_eV": -0.6}}, "shares_within_0.3_eV_of_the_valence_band_top_percent": {"O 2p": 64, "C 2p": 20, "Zn 3d": 13, "H 1s": 1, "the rest": 3}, "shares_within_0.3_eV_of_the_conduction_band_bottom_percent": {"C 2p": 70, "O 2p": 26, "the rest": 3}, "shares_of_the_highest_filled_state_percent": {"O 2p": 75, "Zn 3d": 17, "C 2p": 5, "H 1s": 1, "the rest": 2}, "shares_of_the_lowest_empty_state_percent": {"C 2p": 70, "O 2p": 27, "the rest": 3}}, "ground_state": {"method": "r²SCAN+rVV10", "program": "our DFT code", "energy_above_hull_meV_per_atom": 121, "magnetic_order": "none"}, "run_times": {"this_property": ["Our DFT code, r²SCAN+rVV10 single point with density of states (34 atoms, 72 k-points, 714-point k-mesh for the density of states): 46 s on 16 vCPUs (AMD EPYC)."]}}